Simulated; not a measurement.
{"formula": "MgAl2O4", "space_group": "Fd-3m", "property": "the elastic constants, and the bulk, shear and Young's moduli", "method": {"name": "small strains, starting from the crystal as relaxed in r²SCAN+D4", "program": "our DFT code", "run_in": "r²SCAN+D4", "as_run": ["Our DFT code strained the relaxed crystal, in r²SCAN+D4."], "in_general": "The cell is strained slightly along each independent direction, its atoms are relaxed, and the elastic constants are read from the stresses, in the ground state's own method and magnetic order. The moduli are Hill's means for a dense polycrystal at 0 K. They say how a perfect crystal gives at first, and nothing of when it yields or breaks. Our DFT code, VASP or ABINIT gives the forces and stresses, and our own scripts fit the constants to them. Outside our DFT code they also relax the atoms, and they correct VASP's stress for its cutoff."}, "notes": ["Our DFT code strained the relaxed crystal, in r²SCAN+D4."], "structure": {"origin_choice": 2, "cell": {"a": 8.064}, "sites": [["Mg", "8a", 0.125, 0.125, 0.125], ["Al", "16d", 0.5, 0.5, 0.5], ["O", "32e", 0.2635, 0.2635, 0.2635]], "relaxed_in": "r²SCAN+D4", "starting_structure": "a measured one from the Crystallography Open Database"}, "values": {"bulk_modulus_in_GPa": 203, "shear_modulus_in_GPa": 108, "Young's_modulus_in_GPa": 274}, "notes_on_the_results": {"notes": ["Elastic constants in GPa (atoms relaxed under strains of about 1%): C₁₁ = 286, C₁₂ = 162, C₄₄ = 156.", "A polycrystal, by Hill's mean: bulk modulus 203 GPa, shear modulus 108 GPa, Young's modulus 274 GPa, Poisson's ratio 0.28.", "A scan of these strained cells with the program dftd4 found no sharp step in D4."]}, "run_times": {"this_calculation": ["Our DFT code, r²SCAN+D4 relaxation in a fixed cell for the elastic constants, 3 runs (14 atoms, 5×5×5 k-mesh): from 5 s (1 step) to 29 s (5 steps) on 4 vCPUs (Intel Xeon), summing to 52 s.", "dftd4, D4 dispersion coefficients under strain (14 atoms): 2 s on 4 vCPUs (AMD EPYC).", "Together these used 3.6 vCPU-minutes."]}}